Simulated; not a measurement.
{"formula": "In5Ga2Sn5", "space_group": "C2/m", "property": "Bader charges", "method": {"name": "r²SCAN, with Bader's analysis of the density", "program": "our DFT code", "known_error": "In our tests on over 100 crystals, our DFT code's and VASP's mean charges of an element differed by 0.01 e in the median, and by about 0.3 e at most, in perchlorates, where our DFT code's match a calculation with all the electrons."}, "notes": ["Sites are numbered by element in the order of the structure's list, and are given only where an element's atoms differ by 0.05 e or more.", "A Bader charge is not an oxidation state: in a salt it's usually smaller, and in an alloy it also counts how the atoms share the space.", "Our own script averages the atoms' charges, and gives any maximum of the density on a bond between two like atoms of a non-metal or metalloid to those atoms.", "Electrons between the atoms, as in an electride, count as an atom's unless the density has a maximum there.", "The values leave out spin–orbit coupling.", "The remaining notes are on the crystal's structure and ground state.", "r²SCAN puts grey tin, the reference for Sn, about 0.1 eV per atom too far below white tin, the metal (against the real difference in Mehl et al., arXiv:2010.07168). So a metal's formation energy can be about 0.1 eV too high for each Sn atom, as our fit to measured intermetallics also finds, with a wide scatter. That changes its energy above the hull only where elemental Sn is a competing phase."], "caution": "The crystal's structure or ground state is in some doubt; see the notes after the results.", "values": {"mean_charges_e": {"In": 0.13, "Ga": -0.11, "Sn": -0.09}, "charges_of_unlike_sites_e": {"Sn1": -0.14, "Sn2": -0.1, "Sn3": -0.06}, "mean_basin_volumes_Å3": {"In": 25.0, "Ga": 21.5, "Sn": 27.9}}, "structure": {"cell": {"a": 15.052, "b": 4.086, "c": 10.778, "beta": 111.96}, "sites": [["In", "2a", 0, 0, 0], ["In", "4i", 0.0731, 0, 0.7579], ["In", "4i", 0.1733, 0, 0.5373], ["Ga", "4i", 0.3506, 0, 0.0082], ["Sn", "2d", 0, 0.5, 0.5], ["Sn", "4i", 0.2446, 0, 0.1918], ["Sn", "4i", 0.3918, 0, 0.7158]], "relaxed_in": "r²SCAN", "starting_structure": "a calculated one from the Alexandria database"}, "ground_state": {"method": "r²SCAN", "program": "our DFT code", "energy_above_hull_meV_per_atom": 128, "magnetic_order": "none"}, "notes_on_the_results": {"notes": ["The remaining notes are on the crystal's structure and ground state.", "The crystal's relaxation moved far from the starting structure.", "Started from a learned potential's guess instead, DFT relaxes the crystal into another form, with space group C2/m and 26.35 Å³ per atom, which is 25 meV per atom lower, and which the energy above the hull doesn't count."]}, "run_times": {"this_property": ["Our DFT code, r²SCAN single point with Bader charges (12 atoms, 288 k-points): 48 s on 16 vCPUs (AMD EPYC)."]}}